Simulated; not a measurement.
{"formula": "Ra2CaSeO6", "space_group": "Fm-3m", "property": "relaxed structure and formation energy", "method": {"name": "r²SCAN", "program": "dft", "known_error": "On oxides and halides in our tests, it missed measured formation enthalpies by 0.07 eV per atom and volumes by 1% on average."}, "notes": ["A learned potential took the relaxation's first steps, and DFT finished it. No distortion of lower symmetry was looked for, except any that an order of spins or orbitals brings, so the crystal may be unstable against one.", "The values with spin–orbit coupling rest on a further run, with no atom moved. All the others leave it out.", "The hull is built from a list of measured and predicted phases of these elements, in the same method. Most of those were relaxed by a learned potential and then loosely by DFT, which in a few left the potential's cell as it was.", "The formation energy is relative to bcc Ra, fcc Ca, trigonal Se and O₂ molecules.", "Our list of phases has no other structure of this formula, so none was compared.", "Nearly all the compounds of Ra from which the hull is built are copies of like elements' compounds, so a missing competing phase is likelier than usual.", "Radium has no stable isotope, so this crystal is radioactive.", "The gap in r²SCAN is typically 20 to 30% too narrow, by our tests."], "structure": {"cell": {"a": 8.329}, "sites": [["Ra", "8c", 0.25, 0.25, 0.25], ["Ca", "4a", 0, 0, 0], ["Se", "4b", 0.5, 0.5, 0.5], ["O", "24e", 0.2802, 0, 0]], "relaxed_in": "r²SCAN", "before_relaxation": {"source": "a guess, made by putting other elements into another crystal's structure, with its cell estimated from like compounds, by learned potentials and a fit to DFT's volumes", "space_group": "Fm-3m", "cell": {"a": 8.334}, "sites": [["Ra", "8c", 0.25, 0.25, 0.25], ["Ca", "4a", 0, 0, 0], ["Se", "4b", 0.5, 0.5, 0.5], ["O", "24e", 0.2775, 0, 0]]}}, "values": {"formation_energy_eV_per_atom": -2.287, "energy_above_hull_meV_per_atom": 0, "cohesive_energy_eV_per_atom": 4.75, "band_gap_eV": 2.73, "gap_is_direct": true, "least_direct_gap_eV": 2.73, "density_g_per_cm3": 7.67, "volume_Å3_per_atom": 14.45, "magnetic_order": "none", "formation_energy_with_spin_orbit_eV_per_atom": -2.284, "band_gap_with_spin_orbit_eV": 2.73, "least_direct_gap_with_spin_orbit_eV": 2.73, "dimensions_of_bonding": 3, "is_polar": false, "nearest_neighbours_Å": {"Se–O": 1.83, "Ca–O": 2.33, "Ra–O": 2.96}, "neighbours": {"Ra": "12 O at 2.96 Å [RaO₁₂ cuboctahedron]", "Ca": "6 O at 2.33 Å [CaO₆ octahedron]", "Se": "6 O at 1.83 Å [SeO₆ octahedron]", "O": "1 Se at 1.83 Å, 1 Ca at 2.33 Å and 4 Ra at 2.96 Å"}, "shortest_distances_of_other_pairs_Å": {"Ra–Ca": 3.61}, "lowest_mixture_of_other_formulas": [{"formula": "RaSeO4", "space_group": "Pnma", "share_of_atoms": 0.6, "formation_energy_eV_per_atom": -1.843, "structure_is_by_analogy": true}, {"formula": "CaO", "space_group": "Fm-3m", "share_of_atoms": 0.2, "formation_energy_eV_per_atom": -3.219, "structure_is_from": "the Materials Project"}, {"formula": "RaO", "space_group": "Fm-3m", "share_of_atoms": 0.2, "formation_energy_eV_per_atom": -2.527, "structure_is_by_analogy": true}], "energy_above_that_mixture_meV_per_atom": -32}, "notes_on_the_results": {"notes": ["Through its 12 O, Ra shares faces with 6 Ra, 4 Ca and 4 Se, and corners with 12 Ra. Through its 6 O, Ca shares faces with 8 Ra, and corners with 6 Se. Through its 6 O, Se shares faces with 8 Ra, and corners with 6 Ca.", "The relaxed crystal is itself among the listed phases, one built by analogy with a form of Ba₂CaSeO₆.", "No moments survive from a start with parallel spins.", "The band gap is direct, at Γ."]}, "run_times": {"relaxation_and_ground_state": ["The learned potential PET-MAD, first guess at the structure, which DFT may not use (10 atoms): 8 s on 4 vCPUs (AMD EPYC).", "r²SCAN single point, 3 runs (10 atoms): from 4 s (4×4×4 k-mesh) to 8 s (4×4×4 k-mesh, spin-polarised) on 4 vCPUs, summing to 19 s.", "r²SCAN relaxation (10 atoms, 4×4×4 k-mesh, 6 steps): 24 s on 4 vCPUs (AMD EPYC).", "r²SCAN single point with band energies, 2 runs (10 atoms, 4×4×4 k-mesh): 4 s (bands at 2 k-points) and 8 s (bands at 32 k-points) on 4 vCPUs (Intel Xeon).", "r²SCAN+SOC single point with band energies (10 atoms, 4×4×4 k-mesh, bands at 7 k-points): 25 s on 4 vCPUs (AMD EPYC).", "Together these used 5.9 vCPU-minutes."]}}